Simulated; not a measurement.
{"formula": "Fe7Co", "space_group": "P4/mmm", "property": "Raman spectrum", "method": {"name": "harmonic modes at Γ, from force constants by displacements in r²SCAN", "program": "The DFT code, with our own scripts for the modes and their symmetries", "known_error": "In our tests on 8 metals, half of 23 measured Raman lines were met within 2.1%, but three were 13 to 15% off."}, "notes": ["The lines' areas aren't calculated.", "Scattering by magnons is left out.", "The k-points can move a metal's low modes far: in our tests a denser mesh raised one by half in one metal, and made a large imaginary one real in another.", "The remaining notes are on the crystal's structure and ground state.", "r²SCAN puts the magnetic metals Cr, Fe and Co too low in energy beside many of their compounds, so one that has been made can seem unstable, most of all where that element is among its competing phases.", "r²SCAN can give a metal moments that are too large, or that the real one lacks, and can choose the wrong order."], "caution": "Some of these results are doubtful; see the notes after them.", "values": {"lines_allowed_by_symmetry": 4, "strongest_line_cm-1": null, "strongest_line_percent_of_area": null, "strongest_line_efficiency_1e-9_per_cm_per_sr": null, "total_efficiency_1e-9_per_cm_per_sr": null, "lines": [{"frequency_cm-1": 199, "symmetry": "Eg", "kinetic_energy_and_motion": "Fe 100%"}, {"frequency_cm-1": 245, "symmetry": "B1g", "kinetic_energy_and_motion": "Fe 100%"}, {"frequency_cm-1": 248, "symmetry": "Eg", "kinetic_energy_and_motion": "Fe 100%"}, {"frequency_cm-1": 260, "symmetry": "A1g", "kinetic_energy_and_motion": "Fe 100%"}], "optical_modes_by_where_symmetry_allows_them": {"Raman": "A1g + B1g + 2Eg", "infrared": "4A2u + 5Eu", "neither Raman nor infrared": "B2u"}}, "structure": {"cell": {"a": 4.017, "c": 5.747}, "sites": [["Fe", "1a", 0, 0, 0], ["Fe", "1b", 0, 0, 0.5], ["Fe", "1c", 0.5, 0.5, 0], ["Fe", "4i", 0, 0.5, 0.2544], ["Co", "1d", 0.5, 0.5, 0.5]], "relaxed_in": "r²SCAN", "starting_structure": "a calculated one from the Alexandria database"}, "ground_state": {"method": "r²SCAN", "program": "dft", "energy_above_hull_meV_per_atom": 7, "magnetic_order": "ferromagnetic"}, "notes_on_the_results": {"notes": ["In r²SCAN the crystal has no gap, so any laser would be in resonance.", "A separate calculation of its harmonic spectrum, by frozen waves, found no imaginary mode at its own wavevectors."]}, "run_times": {"this_property": ["r²SCAN finite-difference Γ-point phonons with their ground state (8 atoms, 864 k-points, spin-polarised): 5.1 min on 16 vCPUs (AMD EPYC)."]}}